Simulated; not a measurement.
{"formula": "K4Y3ScS8", "space_group": "R-3m", "property": "orbital make-up of the electronic states", "method": {"name": "r²SCAN+rVV10, with Löwdin's projections of the states", "program": "our DFT code", "known_error": "In our tests on 61 crystals, our DFT code and VASP agreed within 0.05 eV on a centre and 1 point on a share nine times in ten, but another choice of orbitals often changes a share by 10 to 60% of itself, and typically moves a centre by 0.1 eV, or by 0.3 for an early metal's d and 0.7 for a metal's p."}, "notes": ["Our DFT code projects the states on free atoms' orbitals, made orthogonal by Löwdin's method, and our own script averages over energy, so counts and shares are approximate.", "A shell's centre is the mean energy of the middle 80% of its filled states, over all its element's atoms, and its marks are the means around their 10% and 90% points. Its count includes its share of the bonds, so a formally empty shell has one too.", "Energies are from the valence-band top, and states are counted down to −17 eV. A shell may have gaps between its marks, so its centre is a mean and needn't be a level. Weight in a distant band can pull a mark far out, and the centre too.", "The shares of the highest filled and the lowest empty state are means over any states that are degenerate with them. Those within 0.3 eV can differ, since a flatter band nearby can outweigh that state.", "The rest of the states lies in shells that aren't named, such as most elements' outer s, or in no orbital, as between the atoms. Most metals' empty p shells aren't projected on, so their neighbours' counts and shares take in part of that weight.", "The d shells of Y and Sc are wide enough to take in part of the neighbours' states, so their weight in the filled states can be too high.", "The remaining notes are on the crystal's structure and ground state.", "The gap in r²SCAN+rVV10 is typically 20 to 30% too narrow, by our tests."], "structure": {"cell": {"a": 7.947, "c": 21.774}, "sites": [["K", "3a", 0, 0, 0], ["K", "9e", 0.5, 0, 0], ["Y", "9d", 0.5, 0, 0.5], ["Sc", "3b", 0, 0, 0.5], ["S", "6c", 0, 0, 0.2353], ["S", "18h", 0.1612, 0.8388, 0.5668]], "relaxed_in": "r²SCAN+rVV10", "starting_structure": "a calculated one from the Alexandria database"}, "values": {"filled_shells": {"K 3p": {"electrons_per_atom": 6.0, "centre_eV": -12.81, "lower_mark_eV": -13.1, "upper_mark_eV": -12.4}, "Y 4d": {"electrons_per_atom": 1.8, "centre_eV": null, "lower_mark_eV": null, "upper_mark_eV": -1.2}, "Sc 3d": {"electrons_per_atom": 1.5, "centre_eV": null, "lower_mark_eV": null, "upper_mark_eV": -1.1}, "S 3p": {"electrons_per_atom": 5.0, "centre_eV": -1.53, "lower_mark_eV": -2.6, "upper_mark_eV": -0.5}}, "shares_within_0.3_eV_of_the_valence_band_top_percent": {"S 3p": 96, "Y 4d": 2, "Sc 3d": 1, "the rest": 2}, "shares_within_0.3_eV_of_the_conduction_band_bottom_percent": {"Y 4d": 40, "Sc 3d": 38, "S 3p": 7, "the rest": 15}, "shares_of_the_highest_filled_state_percent": {"S 3p": 99, "the rest": 1}, "shares_of_the_lowest_empty_state_percent": {"Y 4d": 42, "Sc 3d": 36, "S 3p": 7, "the rest": 15}}, "ground_state": {"method": "r²SCAN+rVV10", "program": "our DFT code", "energy_above_hull_meV_per_atom": 9, "magnetic_order": "none"}, "notes_on_the_results": {"notes": ["Part of Y 4d lies far down, among the s bands, which pull its lower mark down to −11.1 eV, and can pull its centre too, which comes out at −2.93 eV, so neither is given as a value.", "Part of Sc 3d lies far down, among the s bands, which pull its lower mark down to −7.8 eV, and can pull its centre too, which comes out at −2.02 eV, so neither is given as a value.", "The highest energy at which K 3p holds most of the states is −12.56 eV, and the next band begins 0.55 eV above that."]}, "run_times": {"this_property": ["Our DFT code, r²SCAN+rVV10 single point with density of states (16 atoms, 4×4×4 k-mesh, 9×9×9 k-mesh for the density of states): 37 s on 16 vCPUs (Intel Xeon)."]}}